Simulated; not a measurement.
{"formula": "LaGaO3", "space_group": "I4/mcm", "property": "spin–orbit splittings at the band edges", "method": {"name": "r²SCAN with spin–orbit coupling", "program": "dft", "known_error": "In our tests on 11 semiconductors with no atom heavier than tellurium, r²SCAN's split-off energies were typically 5% under the measured ones (in Carrier and Wei, arXiv:cond-mat/0403409), while its gaps are usually too narrow, and its spin splittings have had only one test against measurement (Sakano et al., arXiv:1205.3005)."}, "notes": ["The bands, and so the gap, were made self-consistent with spin–orbit coupling, with no atom moved.", "The crystal has an inversion, which with time reversal keeps every level twofold, so no band's spins are split.", "Coordinates of k are in the reciprocal axes of the conventional cell.", "The remaining notes are on the crystal's structure and ground state.", "The gap in r²SCAN is typically 20 to 30% too narrow, by our tests."], "values": {"r²SCAN_gap_without_the_coupling_eV": 3.98, "r²SCAN_gap_with_the_coupling_eV": 3.98, "valence_top_at": "zone-boundary point k = (0, 0, 1)", "conduction_bottom_at": "Γ", "valence_spin_splitting_meV": 0, "valence_spin_splitting_coefficient_α_eV_Å": 0, "conduction_spin_splitting_meV": 0, "conduction_spin_splitting_coefficient_α_eV_Å": 0}, "measured": ["Measured on LaGaO3 (Pnma): band gap 4.4 eV.", "Measured on LaGaO3 (orthorhombic perovskite, Pnma): band gap 4.4 eV."], "structure": {"cell": {"a": 5.471, "c": 7.847}, "sites": [["La", "4b", 0, 0.5, 0.25], ["Ga", "4c", 0, 0, 0], ["O", "4a", 0, 0, 0.25], ["O", "8h", 0.1996, 0.6996, 0]], "relaxed_in": "r²SCAN", "starting_structure": "a calculated one from the Open Quantum Materials Database"}, "ground_state": {"method": "r²SCAN", "program": "dft", "energy_above_hull_meV_per_atom": 6, "magnetic_order": "none"}, "notes_on_the_results": {"notes": ["Without the coupling, neither edge is a threefold level that lies clear of the other bands, so no split-off energy is given.", "The remaining notes are on the crystal's structure and ground state.", "The crystal lies 6 meV per atom above another structure of this formula, a measured one (COD 1526869) in space group Pnma."]}, "run_times": {"this_property": ["r²SCAN+SOC single point with band energies (10 atoms, 75 k-points, with a search for the band edges over many further k-points): 16 s on 16 vCPUs (AMD EPYC)."]}}